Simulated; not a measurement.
{"formula": "PtP2", "space_group": "Pa-3", "property": "point defect", "of": {"defect": "Ge on P's site"}, "method": {"name": "DD-RSH-CAM supercell at one k-point, with the atoms held where r²SCAN left them after a search in PBEsol, and corrected for its size", "program": "VASP 6.6.1, with our DFT code for the band gap and the permittivities, and pydefect 0.10.1 for the correction", "known_error": "Four deep acceptors' levels were 0.4 to 1.2 eV deeper than measured."}, "notes": ["Charges from +1 to −1 were calculated, in a supercell of 48 atoms whose images lie 9.9 Å apart. There, at one mean-value k-point, away from Γ, VASP relaxed eight defect structures with PBEsol, and then, with r²SCAN, the best at each charge that the defect held. A relaxation stops, often at its first step in the second functional, once it is predicted to gain under 4 meV more in the first or 8 meV in the second, and that gain is counted. One that runs out of steps may have up to 50 meV left. The size correction (after Kumagai and Oba) uses a static permittivity of 19.9.", "This method can miss carriers that trap themselves on low-spin Co in its oxides, so it may miss one on Pt here, and a shallow level may in truth be deep.", "Only the nearest neighbours are listed, so longer bonds may be left out.", "A shallow level's depth isn't the hybrid's own, since the model takes its mass and permittivity from the study in r²SCAN.", "The remaining notes are on the crystal's structure and ground state.", "The gap in r²SCAN is typically 20 to 30% too narrow, by our tests."], "caution": "Some of these results are doubtful; see the notes after them.", "values": {"host_band_gap_eV": 1.39, "stable_charges": [0, -1], "transition_levels": [{"charges": "0/-1", "above_valence_band_eV": 0.0, "below_conduction_band_eV": 1.39, "kind": "shallow acceptor"}]}, "structure": {"cell": {"a": 5.725}, "sites": [["Pt", "4a", 0, 0, 0], ["P", "8c", 0.39, 0.39, 0.39]], "relaxed_in": "r²SCAN", "starting_structure": "a measured one from the Crystallography Open Database"}, "ground_state": {"method": "r²SCAN", "program": "our DFT code", "energy_above_hull_meV_per_atom": 0, "magnetic_order": "none"}, "notes_on_the_results": {"notes": ["VASP then ran DD-RSH-CAM on two of the defect's structures and on the perfect cell, with the atoms held. Those are the states that were stable in r²SCAN or might become so, and the hybrid hasn't tested any other charge. The valence-band top is the perfect cell's highest level, moved by r²SCAN's step from its k-point to the true top, and the gap of 1.4 eV is DD-RSH-CAM's by our DFT code. These values leave out spin–orbit coupling, which hardly changes the ground state's gap. DD-RSH-CAM's share of exact exchange falls from 100% at short range to 6% at long range, which is the inverse of the crystal's electronic permittivity, and is half way between at 0.3 Å. Where a band edge is made of d levels whose shell isn't full, DD-RSH-CAM's gap can be far too wide: by 1 to 3 eV in the monoxides from MnO to NiO (Liu et al., 2020, J. Phys.: Condens. Matter 32, 015502). In our tests it is 0.7 eV too wide in TiO₂, whose shell is empty, and in LiCoO₂, whose cobalt has no moment, it is 6.5 eV where HSE06 gives 4.2.", "As the Fermi level rises through the gap, the defect's charge goes from 0 to −1. (0/−1) is shallow: no deeper state of its hole was found, and a hydrogen-like model with a calculated band mass of 0.24 free-electron masses binds it by under 0.01 eV. No positive state was found to be stable in the gap.", "Counting from the valence-band top, the study from r²SCAN's energies, in HSE06's gap of 1.7 eV, has (0/−1) shallow, under 0.01 eV from the valence-band top by a hydrogen-like model.", "At a charge of −1, it has 1 P at 2.29 Å and 3 Pt at 2.46 Å, where P had 1 P at 2.18 Å and 3 Pt at 2.40 Å.", "In DD-RSH-CAM some of the charge is in a band at a charge of 0, so that state is left out.", "These further numbers aren't settled. A state at a charge of 0 isn't counted, since some of the charge is in a band. If it is counted, then by DD-RSH-CAM's own states, at 0 and −1, (0/−1) lies 0.10 eV inside the valence band. The energy of so spread a hole depends on the cell. At its one k-point, the perfect crystal's highest filled level lies 0.57 eV below the valence-band top, and the hole gains up to 0.13 eV by exchange with itself.", "The remaining notes are on the crystal's structure and ground state.", "Learned potentials relaxed some other structures of this formula and put them higher, and DFT didn't calculate them, so one may still be lower."]}, "run_times": {"this_property": ["Our DFT code, r²SCAN DFPT permittivity and Born charges with their ground state (12 atoms, 5×5×5 k-mesh, 8×8×8 k-mesh for the density and further k-points of its own for the field's response): 30 s on 16 vCPUs (AMD EPYC).", "Our DFT code, RPA@r²SCAN dielectric matrix at one q-point with its ground state (12 atoms, 4 k-points, 783 empty bands, 150 eV screening cutoff): 12 s on 16 vCPUs (AMD EPYC).", "Our DFT code, DD-RSH-CAM single point (12 atoms, 5×5×5 k-mesh): 31 s on 16 vCPUs (AMD EPYC).", "Our DFT code, DD-RSH-CAM's screened stand-in single point with band energies (12 atoms, 5×5×5 k-mesh, bands at 4 k-points): 1.7 min on 16 vCPUs (AMD EPYC).", "Our DFT code, r²SCAN single point (12 atoms, 54 k-points): 6 s on 4 vCPUs (AMD EPYC).", "Our DFT code, HSE06 single point with band energies (12 atoms, 5×5×5 k-mesh, bands at 4 k-points): 63 s on 16 vCPUs (AMD EPYC).", "Our DFT code, r²SCAN single point with band energies (12 atoms, 5×5×5 k-mesh, bands at 4 k-points): 5 s on 4 vCPUs (AMD EPYC).", "Our DFT code, r²SCAN DFPT Γ-point phonons, permittivity and Born charges with their ground state (12 atoms, 5×5×5 k-mesh, 8×8×8 k-mesh for the density and further k-points of its own for the field's response): 48 s on 16 vCPUs (AMD EPYC).", "pydefect, finite-size charge corrections, 8 runs: 2 to 3 s each on 4 vCPUs, summing to 17 s.", "Its runs, timed or not, include those on the perfect crystal, and the semilocal search for the defect's structures."]}}